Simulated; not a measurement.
{"formula": "Tl2Mn3S6", "space_group": "C2/m", "property": "electric field gradients and quadrupole couplings", "method": {"name": "r²SCAN", "program": "dft", "known_error": "In our tests on 74 crystals, none a known magnet or with a U, 83 quadrupole couplings lay typically 10% from the measured ones, but small ones can be far off, and in four salts with nearly degenerate d orbitals Fe's Mössbauer splittings were mostly 1.6 to 3 times too large."}, "notes": ["The gradients are for atoms at rest. Vzz is the tensor's principal value of largest size. A coupling is the size of eQVzz/h, for the isotope's tabulated quadrupole moment Q (Stone, IAEA, INDC(NDS)-0833, 2021). A site's number counts its element's sites in the structure's order.", "Spin–orbit coupling is left out, which can move the gradients at and beside Tl. In our tests it moved some heavy elements' by next to nothing, and Bi's in Bi₂Se₃ by over half.", "We haven't compared a gradient at Tl with measurement, so the known error doesn't cover it.", "The gradients are those of the magnetic state, whose order, uneven filling of the orbitals or slight distortion can give a site a gradient or an asymmetry that the structure's symmetry forbids. Where it makes a site's atoms differ, the largest is given. An NQR line leaves out the hyperfine field of that order, which would split it.", "The remaining notes are on the crystal's structure and ground state.", "Without a U, r²SCAN can turn an insulating sulfide or selenide with moments into a metal, as r²SCAN did GaV₄S₈ in our tests, though most such metals had no gap in HSE06 either.", "r²SCAN can give a metal moments that are too large, or that the real one lacks, and can choose the wrong order."], "caution": "Some of these results are doubtful; see the notes after them.", "values": {"sites": {"Tl": {"Vzz_1e21_V_per_m2": -11.4, "asymmetry": 0.07}, "Mn1": {"Vzz_1e21_V_per_m2": 0.37, "asymmetry": 0.49, "Vzz_axis": "at 53° to its shortest bond (to S)", "isotope": "55Mn", "quadrupole_coupling_size_MHz": 2.94, "highest_NQR_line_MHz": 0.846}, "Mn2": {"Vzz_1e21_V_per_m2": 0.39, "asymmetry": 0.41, "Vzz_axis": "at 59° to its shortest bond (to S)", "isotope": "55Mn", "quadrupole_coupling_size_MHz": 3.13, "highest_NQR_line_MHz": 0.909}, "S1": {"Vzz_1e21_V_per_m2": -1.71, "asymmetry": 0.31, "isotope": "33S", "quadrupole_coupling_size_MHz": 2.86, "highest_NQR_line_MHz": 1.45}, "S2": {"Vzz_1e21_V_per_m2": -1.49, "asymmetry": 0.24, "isotope": "33S", "quadrupole_coupling_size_MHz": 2.5, "highest_NQR_line_MHz": 1.26}}}, "structure": {"cell": {"a": 6.109, "b": 10.599, "c": 7.689, "beta": 105.54}, "sites": [["Tl", "4g", 0, 0.1661, 0], ["Mn", "2c", 0, 0, 0.5], ["Mn", "4h", 0, 0.3311, 0.5], ["S", "4i", 0.2741, 0, 0.3254], ["S", "8j", 0.2274, 0.1659, 0.6791]], "relaxed_in": "r²SCAN", "starting_structure": "a calculated one from the Alexandria database"}, "ground_state": {"method": "r²SCAN", "program": "dft", "energy_above_hull_meV_per_atom": 4, "magnetic_order": "ferromagnetic"}, "notes_on_the_results": {"notes": ["By Löwdin's projections, Mn1's d orbitals hold 5.33 electrons, and dxy + dx²−y² − (dxz + dyz)/2 − dz² is +0.01, with z along the axis of Vzz; Mn2's d orbitals hold 5.33 electrons, and dxy + dx²−y² − (dxz + dyz)/2 − dz² is +0.01, with z along the axis of Vzz. These counts move charge from anions to cations, so they compare only between sites with like neighbours, and to about 0.03 electron. A positive imbalance makes Vzz more positive, but uneven p orbitals, which aren't counted, often outweigh it.", "At Tl, S1 and S2, a coarser mesh of k-points may change the gradient by up to a quarter, or by 0.04 × 10²¹ V/m² where it is small."]}, "run_times": {"this_property": ["r²SCAN single point with electric field gradients, 2 runs (11 atoms, spin-polarised): 23 s (384 k-points) and 94 s (756 k-points) on 16 vCPUs.", "r²SCAN single point (11 atoms, 448 k-points, spin-polarised): 48 s on 16 vCPUs (Intel Xeon).", "Together these used 44 vCPU-minutes."]}}